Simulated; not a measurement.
{"material": "amorphous Al₇₀B₂₅Zr₅ oxynitride with 23% N", "nominal_atomic_percent": {"Al": 29.56, "B": 10.56, "N": 13.29, "O": 44.48, "Zr": 2.11}, "how_its_cells_were_made": "The learned potential PET-MAD-S 1.6 cooled 6 melts of about 98 atoms (starting temperature 3200 to 4000 K) at 89 to 110 K/ps, with its pressure corrected to DFT's, to 45% of their starting temperature, and then to 300 K in a few ps. VASP, in r²SCAN+rVV10 without spin, then relaxed each glass's atoms and volume at 0 K. Springs kept the hot anions from pairing. So fast a quench leaves more disorder than a real glass has, and the composition may really crystallise or unmix.", "cell": "Number 3 of 6. One cell's values scatter about the glass's.", "atoms_in_the_cell": {"Al": 29, "B": 10, "N": 13, "O": 43, "Zr": 2}, "structure": {"method": "A learned potential's quench, last relaxed in r²SCAN+rVV10 by our DFT code.", "cubic_cell_side_angstrom": 10.366, "positions_angstrom": {"Al": [[8.53, 1.94, 8.32], [8.19, 8.92, 2.22], [7.86, 3.16, 5.16], [6.43, 3.5, 7.64], [6.55, 1.45, 2.77], [4.82, 2.8, 4.86], [4.65, 6.22, 7.93], [3.6, 0.8, 2.29], [3.59, 2.05, 7.24], [1.35, 5.65, 0.25], [0.04, 2.65, 3.61], [3.6, 0.5, 9.83], [2.58, 4.66, 3.31], [10.29, 5.25, 5.37], [8.74, 0.15, 4.32], [10.16, 6.18, 2.94], [0.98, 8.42, 1.51], [5.09, 5.41, 4.46], [7.79, 7.37, 4.74], [7.7, 6.3, 7.87], [6.16, 0.64, 8.55], [2.42, 9.53, 4.97], [0.59, 3.03, 8.11], [9.66, 0.9, 1.19], [0.21, 0.51, 6.25], [1.65, 2.82, 1.55], [8.3, 9.7, 9.46], [9.36, 3.8, 0.57], [8.53, 9.02, 7.04]], "B": [[1.67, 0.27, 0.25], [2.44, 1.7, 4.25], [2.69, 4.28, 8.57], [0.79, 5.46, 7.58], [6.88, 4.14, 1.47], [3.53, 7.25, 5.99], [6.09, 8.25, 9.34], [6.61, 6.3, 2.56], [3.08, 7.36, 3.46], [5.83, 10.01, 0.83]], "N": [[2.45, 1.43, 0.7], [4.51, 10.35, 0.97], [10.15, 2.58, 1.74], [10.12, 5.41, 1.23], [8.04, 3.16, 6.92], [2.49, 0.37, 3.69], [6.34, 9.59, 9.89], [1.92, 2.81, 3.44], [3.1, 7.91, 4.81], [2.08, 9.9, 9.47], [2.4, 2.92, 8.27], [7.68, 0.05, 7.77], [1.53, 5.22, 8.82]], "O": [[6.27, 5.31, 7.81], [7.76, 4.64, 0.54], [9.76, 8.82, 8.34], [2.27, 4.52, 1.4], [6.66, 2.28, 8.96], [6.38, 6.59, 3.91], [3.08, 1.87, 5.51], [6.72, 10.2, 1.9], [8.86, 0.91, 10.02], [6.11, 5.09, 2.16], [7.77, 8.92, 3.99], [9.7, 3.22, 9.33], [9.07, 0.09, 2.59], [9.13, 6.31, 4.42], [3.76, 6.18, 3.24], [10.24, 1.51, 7.58], [4.4, 0.78, 8.27], [9.96, 7.85, 2.44], [9.1, 5.92, 8.81], [6.28, 3.95, 4.69], [0.47, 4.3, 6.8], [3.07, 7.46, 7.27], [7.29, 7.58, 9.08], [7.78, 7.46, 6.5], [7.55, 1.53, 4.27], [0.5, 6.55, 6.81], [4.96, 7.63, 8.99], [1.62, 9.82, 6.49], [10.22, 1.28, 4.7], [4.89, 1.7, 3.36], [6.9, 2.83, 1.77], [9.4, 3.83, 4.45], [4.59, 6.32, 6.02], [1.1, 5.49, 3.96], [5.08, 2.78, 6.66], [7.37, 7.16, 1.84], [9.44, 9.63, 5.71], [3.83, 4.18, 4.47], [0.7, 10.12, 1.1], [3.93, 4.82, 8.63], [2.34, 7.93, 2.46], [8.77, 8.76, 0.51], [1.03, 7.44, 10.36]], "Zr": [[8.84, 6.74, 0.19], [1.38, 8.37, 8.31]]}}, "density": {"method": "The volume that VASP's r²SCAN+rVV10 gave after the learned potential's quench.", "known_error": "It was 4% from the measured density (root mean square) in 45 oxide glasses and dense films.", "g_per_cm3": 2.9}, "thermal_conductivity": {"method": "Calculated by the harmonic theory of Allen and Feldman, in r²SCAN+rVV10 without spin, by our plane-wave PAW DFT code. That relaxed the cell's atoms again at its volume, to 0.003 eV/Å, and found its force constants by perturbation theory, at 500 eV and Γ. They were interpolated to 4×4×4 wavevectors, with the long-ranged forces of the Born charges. A mode's diffusivity sums its couplings to the others by the heat flux, and we gave that sum's delta function a Gaussian's standard deviation of 1.7 meV, which is four spacings of the lower half of the modes. The modes have Bose–Einstein statistics, and the structure is frozen at every temperature. Anharmonicity, the long free paths of sound waves, any electrons' heat and a film's interfaces are left out.", "known_error": "It usually reads low, and it failed its check on films. For about 55 bulk oxide glasses at room temperature, it gave a median 0.8 of the measured value, and 0.65 to 1.1 for eight in ten. About a quarter of those were measured as diffusivities, which we multiplied by our own heat capacities. For 19 oxide and nitride films the median was 0.8 too, but that range was 0.5 to 1.6, and it predicted the changes between one laboratory's films no better than assuming none. In–Zn and In–Ga–Zn oxides read 0.45 to 0.75, and no oxide of Hf or Zr could be checked. Other temperatures are nearly unchecked, and the cold values can be much lower still, as Si₃N₄'s was at 100 K.", "at_300_k_w_per_m_k": 1.09, "along_x_y_and_z_at_300_k_w_per_m_k": [1.02, 1.15, 1.09], "by_temperature_w_per_m_k": {"100 K": 0.445, "150 K": 0.682, "200 K": 0.86, "250 K": 0.992, "300 K": 1.09, "400 K": 1.22, "500 K": 1.29, "600 K": 1.34}}, "dielectric_response": {"method": "Perturbation theory in r²SCAN+rVV10 by our DFT code, on a shifted 2×2×2 mesh, with the ions' part from the harmonic modes at Γ. One soft mode can dominate that part in a cell.", "known_error": "These weren't themselves checked against measurements. In 356 oxide cells both constants were a median 2% above those of a method in VASP, whose static constant erred by about 25% against measured oxides. That one was 1.6 to 1.8 times too high for five of nine films with much La or Zr, and only 0.4 to 0.6 of the four highest measured constants, those of Nb₂O₅, SrTa₂O₆, LaLuO₃ and a bismuth borate.", "electronic_dielectric_constant": 3.05, "static_dielectric_constant": 8.52, "mean_born_charges_e": {"Al": 2.72, "B": 2.07, "N": -2.17, "O": -1.87, "Zr": 4.64}}, "run_times": ["r²SCAN+rVV10 relaxation, perturbation theory with a field and Allen–Feldman sums in our DFT code (97 atoms): 406 s on 16 vCPUs (AMD EPYC)."]}